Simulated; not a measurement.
{"formula": "MgSe2", "space_group": "Pnnm", "property": "surface energy and band edges", "of": {"face": "(0 1 0)", "termination": "Se, with Mg at 0.71 Å beneath it as cut"}, "method": {"name": "r²SCAN on a slab, with HSE06 for the band edges that are marked so", "program": "dft", "known_error": "In our tests on ten faces, ionisation energies were on average 0.4 eV off in HSE06 and 0.8 in r²SCAN, and up to 1.1 and 1.7 too low (MgO), and seven faces' affinities 0.3 and 0.4 eV off on average, and up to 0.9 and 1.2; the surface energy is untested."}, "notes": ["The band edges are the crystal's own, and leave out the face's states in the gap.", "The cut breaks 9.3 Mg–Se (2.71 Å) bonds per nm², for the two new faces together.", "The slab is bare and stoichiometric. A learned potential (PET-OMat) chose its cut and starting positions, from which r²SCAN relaxed it, with its middle held. A reconstruction may have been missed.", "The remaining notes are on the crystal's structure and ground state.", "The gap in r²SCAN is typically 20 to 30% too narrow, by our tests."], "caution": "The crystal's structure or ground state is in some doubt; see the notes after the results.", "structure": {"cell": {"a": 5.25, "b": 6.49, "c": 4.089}, "sites": [["Mg", "2a", 0, 0, 0], ["Se", "4g", 0.1816, 0.3906, 0]], "relaxed_in": "r²SCAN", "starting_structure": "a calculated one from the Alexandria database", "slab": {"atoms": 18, "thickness_A": 19.5, "surface_cell": {"a": 4.09, "b": 5.25, "gamma": 90.0}}}, "values": {"surface_energy_J_per_m2": 0.44, "ionisation_energy_eV": 5.53, "electron_affinity_eV": 4.04, "ionisation_energy_hse06_eV": 5.85, "electron_affinity_hse06_eV": 3.84, "gap_at_face_eV": 1.33, "filled_surface_states_above_valence_top_eV": 0.16, "tensile_surface_stress_averaged_over_directions_N_per_m": 0.5, "outer_atoms_move_out_from_slab_middle_A": {"Se": 0.07}}, "ground_state": {"method": "r²SCAN", "program": "dft", "energy_above_hull_meV_per_atom": 40, "magnetic_order": "none"}, "notes_on_the_results": {"notes": ["The remaining notes are on the crystal's structure and ground state.", "The crystal lies 40 meV per atom above another structure of this formula, one from the Materials Project in space group Pa-3."]}, "run_times": {"this_property": ["The learned potential PET-OMat, first guess at the structure, which DFT may not use (6 atoms): 7 s on 4 vCPUs (AMD EPYC).", "The learned potential PET-OMat, screening and relaxations of candidate slabs, 3 runs (at most 128 atoms): from 17 s (1 face) to 3.8 min (14 faces) on 16 vCPUs, summing to 4.6 min.", "r²SCAN relaxation in a fixed cell, 7 runs (cell with vacuum): from 15 s (18 atoms, 16 k-points, 4 steps) to 56 s (72 atoms, 6 k-points, 5 steps) on 16 vCPUs (Intel Xeon), summing to 3.5 min.", "r²SCAN relaxation in a fixed cell (12 atoms, 16 k-points, cell with vacuum, 5 steps): 25 s on 4 vCPUs (Intel Xeon).", "r²SCAN single point, 4 runs (cell with vacuum): from 17 s (42 atoms, 16 k-points) to 29 s (48 atoms, 8 k-points) on 16 vCPUs, summing to 98 s.", "r²SCAN single point, 12 runs: from 5 s (6 atoms, 80 k-points) to 77 s (36 atoms, 16 k-points, cell with vacuum) on 4 vCPUs (Intel Xeon), summing to 5.2 min.", "r²SCAN single point with band energies, 4 runs (cell with vacuum): from 16 s (18 atoms, 20 k-points, bands at 33 k-points) to 3.1 min (72 atoms, 8 k-points, bands at 17 k-points) on 16 vCPUs (Intel Xeon), summing to 5.0 min.", "r²SCAN single point with band energies, 2 runs (6 atoms, bands at 1 k-point): 6 s (60 k-points) and 8 s (128 k-points) on 4 vCPUs (Intel Xeon).", "HSE06 single point with band energies (6 atoms, 128 k-points, bands at 8 k-points): 21 s on 16 vCPUs (AMD EPYC).", "HSE06 single point, 4 runs (cell with vacuum): from 13 s (12 atoms, 9 k-points) to 2.4 min (48 atoms, 4 k-points) on 16 vCPUs (Intel Xeon), summing to 4.8 min.", "Together these used 5.7 vCPU-hours.", "These runs were for 4 cuts of its faces together."]}}